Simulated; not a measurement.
{"formula": "Li2RhH4", "space_group": "I4/mmm", "property": "orbital make-up of the electronic states", "method": {"name": "r²SCAN, with Löwdin's projections of the states", "program": "our DFT code", "known_error": "In our tests on 61 crystals, our DFT code and VASP agreed within 0.05 eV on a centre and 1 point on a share nine times in ten, but another choice of orbitals often changes a share by 10 to 60% of itself, and typically moves a centre by 0.1 eV, or by 0.3 for an early metal's d and 0.7 for a metal's p."}, "notes": ["Our DFT code projects the states on free atoms' orbitals, made orthogonal by Löwdin's method, and our own script averages over energy, so counts and shares are approximate.", "A shell's centre is the mean energy of the middle 80% of its filled states, over all its element's atoms, and its marks are the means around their 10% and 90% points. Its count includes its share of the bonds, so a formally empty shell has one too.", "Energies are from the Fermi level, and states are counted down to −12 eV. A shell may have gaps between its marks, so its centre is a mean and needn't be a level. Weight in a distant band can pull a mark far out, and the centre too.", "Densities of states are of both spins, and are converged to about 5%, except beside narrow peaks and in dips. Those at the Fermi level are averaged over about 0.1 eV, so beside a steep edge they take in its tail.", "The rest of the states lies in shells that aren't named, such as most elements' outer s, or in no orbital, as between the atoms. Most metals' empty p shells aren't projected on, so their neighbours' counts and shares take in part of that weight."], "values": {"filled_shells": {"Rh 4d": {"electrons_per_atom": 8.5, "centre_eV": -3.39, "lower_mark_eV": -6.6, "upper_mark_eV": -1.8}, "H 1s": {"electrons_per_atom": 1.3, "centre_eV": -5.58, "lower_mark_eV": -8.0, "upper_mark_eV": -3.2}}, "states_at_the_fermi_level_per_eV_per_atom": 0.057, "mean_states_per_eV_per_atom_in_ranges_from_the_fermi_level": {"−1.5 to 0 eV": 0.089, "−0.3 to 0 eV": 0.061, "0 to 0.3 eV": 0.061, "0 to 1.5 eV": 0.08}, "shares_at_the_fermi_level_percent": {"Rh 4d": 54, "H 1s": 28, "the rest": 18}, "states_at_the_fermi_level_per_eV_per_atom_of_its_element": {"Rh 4d": 0.22, "H 1s": 0.029}}, "structure": {"cell": {"a": 3.437, "c": 9.903}, "sites": [["Li", "4e", 0, 0, 0.3606], ["Rh", "2a", 0, 0, 0], ["H", "4c", 0, 0.5, 0], ["H", "4e", 0, 0, 0.1681]], "relaxed_in": "r²SCAN", "starting_structure": "a calculated one from the Alexandria database"}, "ground_state": {"method": "r²SCAN", "program": "our DFT code", "energy_above_hull_meV_per_atom": 0, "magnetic_order": "none"}, "notes_on_the_results": {"notes": ["Within 1.5 eV of the Fermi level the density of states, per eV and atom and averaged over about 0.1 eV, is highest (0.19) at −1.20 eV. It stays above half of that from −1.33 to −0.93 eV. Within 1.5 eV of the Fermi level it is lowest (0.036) at the lower end of that range."]}, "run_times": {"this_property": ["Our DFT code, r²SCAN single point with density of states (7 atoms, 11×11×11 k-mesh, 20×20×20 k-mesh for the density of states): 6 s on 16 vCPUs (Intel Xeon)."]}}